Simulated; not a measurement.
{"formula": "BiAl(BO3)2", "space_group": "C2", "property": "Raman spectrum", "method": {"name": "harmonic modes at Γ, from force constants, Born charges and Raman tensors by perturbation theory in r²SCAN, with Placzek's formula for a powder's areas at 532 nm and 300 K, off resonance", "program": "The DFT code, with our own scripts for the modes, their symmetries and their areas", "known_error": "In our tests on 40 insulators, half of 110 measured Raman lines were met within 1.4%, and nine in ten within 7%; the line of largest area was the one that is measured strongest in 8 of 10 crystals (whose spectra we took from memory), and no efficiency was set against a measured one."}, "notes": ["Strongest means of largest area. Widths aren't calculated, and a narrow line may stand taller.", "Only a few kinds of bond are examined in naming a mode's motion, so it may also stretch others.", "The vibrations are calculated without spin–orbit coupling, which can shift them with such heavy atoms.", "Stability away from Γ wasn't calculated.", "The remaining notes are on the crystal's structure and ground state.", "With spin–orbit coupling a gap in r²SCAN is usually too narrow, so it needn't be nearer the real one than the gap without."], "caution": "Some of these results are doubtful; see the notes after them.", "values": {"lines_allowed_by_symmetry": 27, "strongest_line_cm-1": 261, "strongest_line_percent_of_area": 21, "strongest_line_efficiency_1e-9_per_cm_per_sr": 92, "total_efficiency_1e-9_per_cm_per_sr": 440, "lines": [{"frequency_cm-1": 114, "symmetry": "B", "area_percent_of_strongest": 4, "kinetic_energy_and_motion": "O 77%; shifts BO₃ groups"}, {"frequency_cm-1": 134, "symmetry": "B", "area_percent_of_strongest": 31, "kinetic_energy_and_motion": "O 58%, Bi 24%"}, {"frequency_cm-1": 146, "symmetry": "A", "area_percent_of_strongest": 70, "kinetic_energy_and_motion": "O 74%; turns BO₃ groups"}, {"frequency_cm-1": 158, "symmetry": "B", "area_percent_of_strongest": 12, "kinetic_energy_and_motion": "O 47%, Bi 37%"}, {"frequency_cm-1": 169, "symmetry": "B", "area_percent_of_strongest": 5, "kinetic_energy_and_motion": "O 99%; turns BO₃ groups"}, {"frequency_cm-1": 182, "symmetry": "A", "area_percent_of_strongest": 11, "kinetic_energy_and_motion": "O 88%"}, {"frequency_cm-1": 189, "symmetry": "A", "area_percent_of_strongest": 14, "kinetic_energy_and_motion": "O 73%, Bi 19%"}, {"frequency_cm-1": 239, "symmetry": "B", "area_percent_of_strongest": 12, "kinetic_energy_and_motion": "O 80%"}, {"frequency_cm-1": 249, "symmetry": "A", "area_percent_of_strongest": 5, "kinetic_energy_and_motion": "O 93%; turns BO₃ groups"}, {"frequency_cm-1": 261, "symmetry": "A", "area_percent_of_strongest": 100, "kinetic_energy_and_motion": "O 64%, Al 18%; shifts BO₃ groups"}, {"frequency_cm-1": 347, "symmetry": "B", "area_percent_of_strongest": 37, "kinetic_energy_and_motion": "O 63%, Al 28%"}, {"frequency_cm-1": 503, "symmetry": "B", "area_percent_of_strongest": 28, "kinetic_energy_and_motion": "O 57%, Al 38%"}, {"frequency_cm-1": 517, "symmetry": "A", "area_percent_of_strongest": 73, "kinetic_energy_and_motion": "O 79%"}, {"frequency_cm-1": 525, "symmetry": "A", "area_percent_of_strongest": 22, "kinetic_energy_and_motion": "O 66%, Al 30%"}, {"frequency_cm-1": 594, "symmetry": "B", "area_percent_of_strongest": "<1", "kinetic_energy_and_motion": "O 63%, Al 30%; bends BO₃ groups"}, {"frequency_cm-1": 616, "symmetry": "A", "area_percent_of_strongest": 3, "kinetic_energy_and_motion": "O 84%; bends BO₃ groups"}, {"frequency_cm-1": 643, "symmetry": "B", "area_percent_of_strongest": "<1", "kinetic_energy_and_motion": "O 55%, Al 24%, B 21%"}, {"frequency_cm-1": 681, "symmetry": "B", "area_percent_of_strongest": "<1", "kinetic_energy_and_motion": "B 67%, O 28%; bends BO₃ groups"}, {"frequency_cm-1": 684, "symmetry": "A", "area_percent_of_strongest": 2, "kinetic_energy_and_motion": "B 78%, O 22%; bends BO₃ groups"}, {"frequency_cm-1": 800, "symmetry": "B", "area_percent_of_strongest": 5, "kinetic_energy_and_motion": "O 72%, Al 19%; bends BO₃ groups"}, {"frequency_cm-1": 823, "symmetry": "A", "area_percent_of_strongest": 3, "kinetic_energy_and_motion": "O 75%, Al 19%; bends BO₃ groups"}, {"frequency_cm-1": 1011, "symmetry": "A", "area_percent_of_strongest": 4, "kinetic_energy_and_motion": "O 96%; stretches B–O symmetrically"}, {"frequency_cm-1": 1029, "symmetry": "B", "area_percent_of_strongest": 4, "kinetic_energy_and_motion": "O 87%; stretches B–O"}, {"frequency_cm-1": 1195, "symmetry": "B", "area_percent_of_strongest": 5, "kinetic_energy_and_motion": "B 70%, O 30%; stretches B–O antisymmetrically"}, {"frequency_cm-1": 1206, "symmetry": "A", "area_percent_of_strongest": 6, "kinetic_energy_and_motion": "B 70%, O 30%; stretches B–O antisymmetrically"}, {"frequency_cm-1": 1375, "symmetry": "B", "area_percent_of_strongest": 2, "kinetic_energy_and_motion": "B 70%, O 30%; stretches B–O antisymmetrically"}, {"frequency_cm-1": 1449, "symmetry": "A", "area_percent_of_strongest": 14, "kinetic_energy_and_motion": "B 69%, O 31%; stretches B–O antisymmetrically"}], "optical_modes_by_where_symmetry_allows_them": {"Raman and infrared": "13A + 14B"}, "mean_electronic_permittivity": 2.97}, "structure": {"cell": {"a": 7.521, "b": 5.416, "c": 6.883, "beta": 105.89}, "sites": [["Bi", "2a", 0, 0, 0], ["Al", "2b", 0, 0.7325, 0.5], ["B", "4c", 0.2474, 0.5785, 0.2807], ["O", "4c", 0.1011, 0.9245, 0.7102], ["O", "4c", 0.1571, 0.5525, 0.4228], ["O", "4c", 0.2059, 0.7332, 0.1169]], "relaxed_in": "r²SCAN", "starting_structure": "a calculated one, made by putting other elements into a structure from the Materials Project or the Crystallography Open Database and relaxing it with the learned potential PET-OMat"}, "ground_state": {"method": "r²SCAN", "program": "dft", "energy_above_hull_meV_per_atom": 26, "magnetic_order": "none"}, "notes_on_the_results": {"notes": ["The line at 517 cm⁻¹ is 73% as strong as the strongest, so the calculation's error could make them change places.", "In the vibration at 261 cm⁻¹, with the largest move of an atom taken as 0.1 Å, the first-order changes of length include −0.03 to +0.06 Å for Bi–O (2.11 to 2.36 Å long, and changing most at 2.11).", "For the three strongest lines, the sites with at least 15% of the kinetic energy are: O3 (27%), O1 (19%), Al (18%) and O2 (17%) in the A line at 261 cm⁻¹; O3 (51%) in the A line at 517 cm⁻¹; O2 (51%) and O3 (17%) in the A line at 146 cm⁻¹. An element's sites are numbered in the structure's order.", "Polar modes are given at their transverse frequencies, with only the Raman area that is scattered within about 15 cm⁻¹ of those. Their longitudinal and oblique waves scatter at other frequencies, up to 1491 cm⁻¹, and are left out of the lines, the total and the shares.", "The remaining notes are on the crystal's structure and ground state.", "Without spin–orbit coupling, a wide gap in r²SCAN of an oxide of Bi is typically within about 10% of the measured edge of absorption."]}, "run_times": {"this_property": ["r²SCAN DFPT Γ-point phonons, permittivity and Born charges with their ground state (10 atoms, 75 k-points, further k-points of its own for the field's response): 13 s on 16 vCPUs (AMD EPYC).", "r²SCAN DFPT Raman tensors and χ⁽²⁾ with their ground state (10 atoms, 48 k-points, further k-points of its own for the field's response): 14 s on 16 vCPUs (AMD EPYC).", "Together these used 7.2 vCPU-minutes."]}}